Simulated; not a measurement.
{"formula": "La3FeBr3", "space_group": "P2_1/m", "property": "magnetic ground state among collinear orders", "method": {"name": "r²SCAN+rVV10", "program": "dft", "known_error": "On insulators without a U in our tests, it told rightly whether a magnet has a net moment or is an antiferromagnet in 124 of 135, missed measured ordered moments by 0.4 μB on average, and gave an order to 9 of 22 that really have none. Its competing phases and elements may have used any of our builds. Put on one zero, their energies agreed within 0.13 meV per atom in nine of ten, but about one magnetic run in fifty ended in another state."}, "notes": ["The moments are spins alone, and a site's is that within a sphere whose radius is about 0.4 of its atom's shortest bond.", "A label such as La1 counts that element's sites, in the structure's order.", "Without a U, the gap in r²SCAN+rVV10 of a compound with moments on an open d shell can be several times too narrow.", "r²SCAN puts the magnetic metals Cr, Fe and Co too low in energy beside many of their compounds, so this crystal's energy above the hull may be too high."], "caution": "Some of these results are doubtful; see the notes after them.", "structure": {"cell": {"a": 9.076, "b": 4.233, "c": 11.525, "beta": 94.38}, "sites": [["La", "2e", 0.098, 0.25, 0.3958], ["La", "2e", 0.1276, 0.25, 0.8411], ["La", "2e", 0.6569, 0.25, 0.3577], ["Fe", "2e", 0.1302, 0.25, 0.6527], ["Br", "2e", 0.1246, 0.25, 0.1225], ["Br", "2e", 0.6202, 0.25, 0.6279], ["Br", "2e", 0.6285, 0.25, 0.0991]], "relaxed_in": "r²SCAN+rVV10", "starting_structure": "a calculated one from the Alexandria database"}, "values": {"magnetic_order": "antiferromagnetic", "kind_of_order_is_decided_in_this_method": true, "net_moment_μB_per_formula_unit": 0.0, "site_moments_μB": {"La1": [0.09, -0.09], "La2": [0.05, -0.05], "Fe": [0.8, -0.8]}, "list_of_orders": [{"order": "the ground state's order (spins opposed in all of the Fe–Fe pairs at 4.19 Å)", "energy_meV_per_magnetic_atom": -41}, {"order": "no moments", "energy_meV_per_magnetic_atom": 0}]}, "ground_state": {"method": "r²SCAN+rVV10", "program": "dft", "energy_above_hull_meV_per_atom": 63}, "notes_on_the_results": {"notes": ["By their coarse meshes of k-points, the list's energies can be several meV off.", "Spins are opposed in all of the Fe–Fe pairs at 4.23 Å and in half at 4.60 Å. The spins form alternating (012) layers, 3.4 Å apart.", "This is the lowest state found from 17 collinear starts. The list's distances and energies, per Fe, are from rougher runs with fewer k-points, on the structure relaxed from parallel spins. With the two compared states relaxed and with the full k-points, this state lies 45 meV per Fe below the state without moments.", "In its magnetic order, a distortion shifts atoms by up to 0.02 Å, which is averaged out in the structure that is given."]}}